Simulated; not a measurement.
{"formula": "MgTaTeO6", "space_group": "P-31c", "property": "a calculation that gave no result", "of": {"calculation": "magnetocrystalline anisotropy", "settings": {"functional": "r2SCAN", "self-consistent": false}}, "method": {"name": "magnetocrystalline anisotropy, for the crystal as relaxed in r²SCAN", "program": "dft"}, "notes": ["The remaining notes are on the crystal's structure and ground state.", "Without a U, r²SCAN can turn an insulating oxide or halide with moments into a metal.", "r²SCAN can give a metal moments that are too large, or that the real one lacks, and can choose the wrong order."], "caution": "The crystal's structure or ground state is in some doubt; see the notes after the results.", "structure": {"cell": {"a": 5.275, "c": 8.984}, "sites": [["Mg", "2b", 0, 0, 0], ["Ta", "2c", "1/3", "2/3", 0.25], ["Te", "2d", "2/3", "1/3", 0.25], ["O", "12i", 0.0063, 0.3514, 0.1322]], "relaxed_in": "r²SCAN", "starting_structure": "a calculated one from the Alexandria database"}, "ground_state": {"method": "r²SCAN", "program": "dft", "energy_above_hull_meV_per_atom": 220, "magnetic_order": "ferromagnetic", "kind_of_order_is_decided_in_this_method": false}, "notes_on_the_results": {"notes": ["The anisotropy is not settled, since the spins' response to spin–orbit coupling could not be solved.", "The remaining notes are on the crystal's structure and ground state.", "The magnetic order is undecided, since a rougher run with opposed spins, which are slight within the atomic spheres, ended near or below parallel spins and wasn't followed up.", "By the formula's charges, its Te has a partly filled s shell, so in the real crystal those ions may split into two valences, and have no moments. In our tests the lowest forms of BaBiO₃, SrBiO₃ and BiO₂ had two Bi sites and no moments."]}, "run_times": {"this_calculation": ["r²SCAN single point with force-theorem magnetic anisotropy, stopped by an error (18 atoms, 245 k-points, spin-polarised): 44 s on 16 vCPUs (Intel Xeon)."]}}